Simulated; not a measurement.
{"formula": "LiAu3Sn4", "space_group": "P6_3mc", "property": "Mössbauer parameters", "of": {"nucleus": "119Sn"}, "method": {"name": "r²SCAN", "program": "dft", "known_error": "In our tests its isomer shifts missed 27 measured ones by 0.12 mm/s on average, and its splittings were typically a quarter off, and too large for tin(II)."}, "notes": ["The parameters are for atoms at rest. Velocities are for the γ ray of 23.87 keV. The splitting has the sign of eQVzz, for the excited level's tabulated quadrupole moment Q of −132 mb (Stone, IAEA, INDC(NDS)-0833, 2021). A site's number counts its element's sites in the structure's order.", "The isomer shift is against CaSnO₃ or SnO₂, from the density at the nucleus by a straight line that is fitted to the measured shifts of 27 sites. How well it ranks similar crystals hasn't been tested.", "Spin–orbit coupling is left out, which can move the gradients at and beside Au and Sn. In our tests it moved some heavy elements' by next to nothing, and Bi's in Bi₂Se₃ by over half."], "structure": {"cell": {"a": 4.521, "c": 20.718}, "sites": [["Li", "2b", "1/3", "2/3", 0], ["Au", "2a", 0, 0, 0.0485], ["Au", "2b", "1/3", "2/3", 0.7283], ["Au", "2b", "1/3", "2/3", 0.8681], ["Sn", "2a", 0, 0, 0.1833], ["Sn", "2a", 0, 0, 0.4176], ["Sn", "2b", "1/3", "2/3", 0.3061], ["Sn", "2b", "1/3", "2/3", 0.5873]], "relaxed_in": "r²SCAN", "starting_structure": "a measured one from the Crystallography Open Database"}, "values": {"sites": {"Sn1": {"isomer_shift_mm_per_s": 2.34, "quadrupole_splitting_mm_per_s": 0.25, "Vzz_1e21_V_per_m2": -3.02, "asymmetry": 0, "Vzz_axis": "along c (towards a neighbouring Au)"}, "Sn2": {"isomer_shift_mm_per_s": 2.08, "quadrupole_splitting_mm_per_s": 0.51, "Vzz_1e21_V_per_m2": -6.19, "asymmetry": 0, "Vzz_axis": "along c (towards a neighbouring Au)"}, "Sn3": {"isomer_shift_mm_per_s": 2.6, "quadrupole_splitting_mm_per_s": -0.63, "Vzz_1e21_V_per_m2": 7.6, "asymmetry": 0, "Vzz_axis": "along c"}, "Sn4": {"isomer_shift_mm_per_s": 2.15, "quadrupole_splitting_mm_per_s": -0.99, "Vzz_1e21_V_per_m2": 12.0, "asymmetry": 0, "Vzz_axis": "along c (towards a neighbouring Au)"}}, "mean_isomer_shift_mm_per_s": 2.29}, "ground_state": {"method": "r²SCAN", "program": "dft", "energy_above_hull_meV_per_atom": 0, "magnetic_order": "none"}, "notes_on_the_results": {"notes": ["By Löwdin's projections, Sn2's valence shell holds 1.61 s and 2.84 p electrons, of which the p orbital along the axis of Vzz holds 0.98 electrons, and the two across it 0.93 each on average; Sn3's valence shell holds 1.73 s and 2.57 p electrons, of which the p orbital along the axis of Vzz holds 0.77 electrons, and the two across it 0.90 each on average; Sn4's valence shell holds 1.61 s and 2.82 p electrons, of which the p orbital along the axis of Vzz holds 0.85 electrons, and the two across it 0.99 each on average. These counts move charge from anions to cations, so they compare only between sites with like neighbours, and to about 0.03 electron. In our tests an imbalance of under 0.2 electron followed the gradient poorly. In a few test crystals an s electron was worth about +3.6 mm/s of shift, and a p electron −0.4."]}, "run_times": {"this_property": ["r²SCAN single point with electric field gradients, 2 runs (16 atoms): 16 s (363 k-points) and 28 s (588 k-points) on 16 vCPUs (AMD EPYC).", "r²SCAN single point (16 atoms, 363 k-points): 22 s on 16 vCPUs (AMD EPYC).", "Together these used 18 vCPU-minutes."]}}